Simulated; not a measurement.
{"subject": "Segregation of C as an interstitial to the Σ3 (112)[1-10] symmetric tilt boundary of NiAl (CsCl type)", "series": ["Guests as interstitials at the Σ3 (112)[1-10] symmetric tilt boundary of NiAl (CsCl type), in which the guest changes", "C as an interstitial at the grain boundaries of NiAl (CsCl type), in which the boundary changes"], "method": "Plane-wave PAW r²SCAN, at a cutoff of 480 eV, with no spin–orbit coupling, zero-point energy or entropy. The periodic cell has 176 sites and one guest for every 0.80 nm² of the boundary, 9.5 Å from its images. Its size is fixed, and its second boundary, whose atoms are held, is 13.0 Å away. The learned potential PET-MAD proposed forms at the boundary from 65 starts. r²SCAN relaxed 8 of those forms, mostly the likeliest to be lowest. The perfect crystal, in a cell of 128 sites, was searched likewise. Throughout, the perfect crystal included, the guest is an added atom. It may prefer another sort of site, which isn't compared here. A guest beside a vacancy wasn't tried, and a large one may lie lower there. Relaxations ran to 0.015 eV/Å, looser than the program's default, on 5 k-points with a Gaussian smearing of 0.25 eV. Each energy is a single point on 29 k-points, at a smearing of 0.15 eV, with a search for lower electronic states, extrapolated to no smearing. In those the program solves a few k-points and interpolates to the rest, which isn't its default, and the search's trials take a coarser mesh. The other cells' meshes are about as dense. The other methods are such single points on r²SCAN's lowest structures, scaled to their own volume of NiAl: PBEsol (390 eV, lengths × 0.9993) and RPBE (390 eV, lengths × 1.0186). Neighbours are an element's atoms up to 1.25 times as far as its nearest. A segregation energy is a form's energy less that of the guest's lowest form in the perfect crystal, so a negative one means that the boundary binds it. Whether the guest would dissolve or precipitate isn't tested.", "known_errors": "In our tests on 6 cases in conducting compounds, twice the area moved the lowest segregation energy by 0.03 eV on average (3% of the mean size, and at most 0.05 eV), and the change in the work of separation by 0.02 eV on average (2% of the mean size, and at most 0.03 eV). Harder searches on other potentials found a form over 0.05 eV lower, in the bulk or at the boundary, in 1 of 20 random cases, and on the faces in 1 of 20. The wider cells were of NiAl, RuAl and TiN, the searches were in those, ZrN and TaN, and neither had a silicide or an antisite. An added guest in a conducting compound has many forms. ", "lab_check": "Too few measurements could be compared to pass or fail our segregation energies in conducting compounds. Against the only one, a loosely measured free energy in NiAl, r²SCAN bound the guest too strongly, by 438% of the measured size.", "clean_boundary": {"method": "r²SCAN", "crystal": "CsCl type", "sigma": 3, "disorientation_deg": 60.0, "energy_J_m2": 0.427, "excess_volume_A": 0.12, "work_of_separation_J_m2": 3.9, "roomiest_hole_radius_A": 1.81, "roomiest_hole_radius_in_the_bulk_A": 1.6, "repeat_in_coincidence_cells": 1, "found_by": "A search of 1,011 trials on interatomic potentials, ranked by the learned PET-MAD, varied the grains' slide, the boundary's number of atoms and its repeat, at the crystal's composition. r²SCAN relaxed the lowest candidates, and this is the lowest of those that ended soundly, or the simplest that ties with it."}, "in_the_perfect_crystal": [{"form": "interstitial", "r²SCAN": {"nearest_site_of_the_clean_cell_A": 1.43, "guest_to_neighbours_A": {"Al": [1.85, 1.86], "Ni": [1.95, 1.95, 1.95, 1.95]}, "guest_Voronoi_volume_A3": 7.1, "largest_move_of_the_host_A": 0.42, "guest_Bader_charge_e": -1.99}}, {"form": "interstitial", "r²SCAN": {"nearest_site_of_the_clean_cell_A": 1.43, "guest_to_neighbours_A": {"Ni": [1.8, 1.8], "Al": [2.04, 2.04, 2.04, 2.04]}, "guest_Voronoi_volume_A3": 7.5, "largest_move_of_the_host_A": 0.37, "guest_Bader_charge_e": -2.45, "above_the_lowest_eV": 0.06}}], "at_the_boundary": [{"form": "interstitial, on the plane", "such_places_per_nm2": 4.98, "r²SCAN": {"nearest_site_of_the_clean_cell_A": 1.75, "guest_to_neighbours_A": {"Ni": [1.85, 1.85, 2.09, 2.09], "Al": [1.94, 1.94]}, "guest_Voronoi_volume_A3": 7.5, "largest_move_of_the_host_A": 0.15, "guest_Bader_charge_e": -1.91, "segregation_energy_eV": -1.19}}, {"form": "interstitial, on the plane", "such_places_per_nm2": 9.96, "r²SCAN": {"nearest_site_of_the_clean_cell_A": 1.62, "guest_to_neighbours_A": {"Ni": [1.86, 1.86, 1.92], "Al": [2.04, 2.04, 2.35]}, "guest_Voronoi_volume_A3": 7.9, "largest_move_of_the_host_A": 0.3, "guest_Bader_charge_e": -1.99, "segregation_energy_eV": -1.16}}, {"form": "interstitial, on the plane", "such_places_per_nm2": 4.98, "r²SCAN": {"nearest_site_of_the_clean_cell_A": 1.7, "guest_to_neighbours_A": {"Ni": [1.84, 1.84], "Al": [1.97, 1.97, 2.1, 2.1]}, "guest_Voronoi_volume_A3": 7.6, "largest_move_of_the_host_A": 0.14, "guest_Bader_charge_e": -2.47, "segregation_energy_eV": -0.8}}, {"form": "interstitial, 1.1 Å from the plane", "such_places_per_nm2": 9.96, "r²SCAN": {"nearest_site_of_the_clean_cell_A": 1.45, "guest_to_neighbours_A": {"Al": [1.88, 1.88], "Ni": [1.92, 1.94, 1.94, 1.96]}, "guest_Voronoi_volume_A3": 7.1, "largest_move_of_the_host_A": 0.43, "guest_Bader_charge_e": -1.95, "segregation_energy_eV": -0.26}}, {"form": "interstitial, 1.2 Å from the plane", "such_places_per_nm2": 9.96, "r²SCAN": {"nearest_site_of_the_clean_cell_A": 1.41, "guest_to_neighbours_A": {"Ni": [1.82, 1.82], "Al": [2.0, 2.04, 2.05, 2.06]}, "guest_Voronoi_volume_A3": 7.6, "largest_move_of_the_host_A": 0.42, "guest_Bader_charge_e": -2.53, "segregation_energy_eV": -0.24}}, {"form": "interstitial, 1.7 Å from the plane", "such_places_per_nm2": 19.91, "r²SCAN": {"nearest_site_of_the_clean_cell_A": 1.31, "guest_to_neighbours_A": {"Ni": [1.79, 1.82], "Al": [2.0, 2.05, 2.06, 2.08]}, "guest_Voronoi_volume_A3": 7.6, "largest_move_of_the_host_A": 0.54, "guest_Bader_charge_e": -2.42, "segregation_energy_eV": -0.14}}], "lowest_form": {"segregation_energy_eV": {"r²SCAN": -1.19, "PBEsol": -1.16, "RPBE": -1.0}, "agreement": "The methods agree on the sign. In r²SCAN, PBEsol and RPBE the boundary binds the guest. They span 0.19 eV, or 16% of the largest."}, "cohesion": {"method": "The cell is parted at a weak cut, though not the weakest, by 13 Å of vacuum, with a dipole correction, and relaxed. The change in the work of separation is the guest's energy on the faces less that in its lowest form at the boundary (Rice and Wang's measure), so a positive one strengthens it and a negative one embrittles it. This is ideal brittle parting, with no plasticity, and it matters only as far as the guest gathers there. r²SCAN relaxed 4 of the potential's forms on the faces.", "lab_check": "Too few measurements could be compared to pass or fail our changes to cohesion in conducting compounds. r²SCAN had the right sign for 0 of 2 guests that mechanical tests find to strengthen NiAl's boundaries, or for 2 of 2 with the guest left where the cut finds it. No other compound was checked.", "with_the_guest_in_its_lowest_form_on_or_just_under_either_face": {"form": "added, 0.4 Å beyond the outermost plane of a face that ends in Al and Ni", "r²SCAN": {"guest_to_neighbours_A": {"Ni": [1.82, 1.82, 1.93], "Al": [2.08]}, "largest_move_of_the_host_A": 0.3, "guest_Bader_charge_e": -1.05, "change_in_work_function_eV": 0.21, "segregation_energy_eV": -1.54}, "change_in_work_of_separation_eV_per_guest": {"r²SCAN": -0.35, "PBEsol": -0.29, "RPBE": -0.26}, "at_this_coverage": {"r²SCAN": {"J_m2": -0.07, "percent_of_the_clean_work": -1.8}}, "agreement": "The methods agree on the sign. In r²SCAN, PBEsol and RPBE it lowers the work of this parting, which may not be the easiest. They span 0.09 eV, or 26% of the largest."}, "with_the_guest_left_where_that_cut_finds_it": "the same form"}, "structure": {"about": "The lowest form at the boundary, relaxed in r²SCAN, in Å, from the guest outwards. The boundary is normal to z.", "cell": [[8.1, 4.96, 0.0], [-8.1, 4.96, 0.0], [0.0, 0.0, 25.951]], "atoms": "C 0.00 0.00 0.00; Ni 0.00 -1.32 -1.29; Ni 0.00 -1.32 1.29; Al 0.00 1.34 -1.40; Al 0.00 1.34 1.40; Ni 2.06 0.37 0.00; Ni -2.06 0.37 0.00; Al 2.07 -2.13 0.00; Al -2.07 -2.13 0.00; Al 2.03 -0.42 -2.43; Al -2.03 -0.42 -2.43; Al 2.03 -0.42 2.43; Al -2.03 -0.42 2.43; Al -2.05 2.89 0.00; Al 2.05 2.89 0.00; Ni 0.00 0.39 -3.63; Ni 0.00 0.39 3.63; Ni -2.04 2.09 -2.39; Ni 2.04 2.09 -2.39; Ni -2.04 2.09 2.39; Ni 2.04 2.09 2.39; Ni 0.00 3.75 1.27; Ni 0.00 3.75 -1.27; Al 0.00 -3.76 1.32; Al 0.00 -3.76 -1.31; Al 0.00 -2.09 -3.60; Al 0.00 -2.09 3.61; Ni 2.02 -2.89 -2.37; Ni -2.02 -2.89 -2.37; Ni 2.02 -2.89 2.37; Ni -2.02 -2.89 2.37; Ni -4.04 -1.21 -1.27; Ni 4.04 -1.21 -1.27; Ni 4.04 -1.21 1.27; Ni -4.04 -1.21 1.27; Al 4.04 1.23 1.31; Al 4.05 1.23 -1.31; Al -4.05 1.23 -1.31; Al -4.05 1.23 1.31; Al 0.00 2.89 -3.60; Al 0.00 2.89 3.60; Al -2.03 1.23 -4.75; Al 2.03 1.23 -4.75; Al 2.03 1.23 4.75; Al -2.03 1.24 4.75; Ni 2.02 -1.25 -4.76; Ni -2.02 -1.25 -4.76; Ni -2.02 -1.25 4.77; Ni 2.02 -1.25 4.77; Ni 4.06 0.41 -3.59; Ni -4.06 0.41 -3.59; Ni 4.06 0.41 3.59; Ni -4.06 0.41 3.59; Al 4.04 -2.06 -3.58; Al -4.04 -2.06 -3.58; Al 4.04 -2.06 3.58; Al -4.04 -2.06 3.58; Ni 0.00 -4.59 -3.59; Ni 0.00 -4.59 3.59; Al 0.00 -0.43 -5.94; Al 0.00 -0.43 5.94; Ni 6.07 0.38 0.00; Ni -6.07 0.38 0.00; Ni 0.00 2.05 -5.92; Ni 0.00 2.05 5.92; Ni 2.03 3.71 -4.75; Ni -2.03 3.71 -4.74; Ni 2.03 3.71 4.75; Ni -2.03 3.71 4.75; Al 6.07 -0.42 -2.39; Al 6.07 -0.42 2.39; Al -6.07 -0.42 -2.39; Al -6.07 -0.42 2.39; Ni 0.00 -2.92 -5.91; Ni 0.00 -2.92 5.91; Al 4.05 -0.42 -5.92; Al -4.05 -0.42 -5.92; Al 4.05 -0.42 5.92; Al -4.05 -0.42 5.92; Ni -2.03 0.42 -7.10; Ni 2.03 0.42 -7.10; Ni -2.03 0.42 7.11; Ni 2.03 0.42 7.11; Ni -4.06 2.05 -5.89; Ni 4.06 2.05 -5.89; Ni 4.06 2.05 5.90; Ni -4.06 2.05 5.90; Al 0.00 4.53 -5.92; Al 0.00 4.53 5.93; Al 2.02 -2.07 -7.08; Al -2.02 -2.07 -7.08; Al 2.02 -2.07 7.08; Al -2.02 -2.07 7.08; Al 6.08 1.23 -4.74; Al -6.08 1.23 -4.74; Al 6.08 1.23 4.74; Al -6.08 1.23 4.74; Al 2.03 2.89 -7.07; Al -2.03 2.89 -7.07; Al 2.03 2.89 7.08; Al -2.03 2.89 7.08; Ni 0.00 -1.24 -8.26; Al 0.00 1.23 -8.26; Ni 0.00 -1.24 8.26; Al 0.00 1.23 8.27; Ni 0.00 3.71 -8.24; Ni 0.00 3.71 8.24; Al 0.00 -3.73 -8.26; Al 0.00 -3.73 8.26; Ni 4.05 -1.24 -8.25; Ni -4.05 -1.24 -8.25; Ni -4.05 -1.24 8.25; Ni 4.05 -1.24 8.25; Al -4.05 1.24 -8.26; Al 4.05 1.24 -8.26; Al 4.05 1.24 8.26; Al -4.05 1.24 8.26; Ni 6.07 0.42 -7.09; Ni -6.08 0.42 -7.09; Ni 6.07 0.42 7.10; Ni -6.08 0.42 7.10; Al 2.03 -0.42 -9.42; Al -2.03 -0.42 -9.42; Al 2.03 -0.42 9.42; Al -2.03 -0.42 9.42; Ni 2.03 2.07 -9.40; Ni -2.03 2.07 -9.40; Ni 2.03 2.07 9.40; Ni -2.03 2.07 9.40; Ni 2.02 -2.89 -9.40; Ni -2.02 -2.89 -9.40; Ni -2.02 -2.89 9.40; Ni 2.02 -2.89 9.40; Ni 0.00 0.39 -10.63; Ni 0.00 0.39 10.63; Al 0.00 -2.08 -10.60; Al 0.00 -2.08 10.60; Al 0.00 2.88 -10.59; Al 0.00 2.88 10.60; Al 6.08 -0.42 -9.42; Al -6.08 -0.42 -9.42; Al 6.08 -0.42 9.42; Al -6.08 -0.42 9.42; Ni 4.05 0.40 -10.62; Ni -4.05 0.39 -10.62; Ni 4.05 0.39 10.63; Ni -4.05 0.39 10.63; Al -4.05 -2.07 -10.59; Al 4.05 -2.07 -10.60; Al -4.05 -2.07 10.60; Al 4.05 -2.08 10.60; Ni 0.00 -4.57 -10.63; Ni 0.00 -4.57 10.63; Al -2.02 1.23 -11.67; Al 2.02 1.23 -11.67; Al -2.02 1.23 11.67; Al 2.02 1.23 11.67; Ni 2.02 -1.29 -11.71; Ni -2.03 -1.29 -11.71; Ni 2.02 -1.29 11.72; Ni -2.03 -1.29 11.72; Ni -2.02 3.67 -11.71; Ni 2.02 3.67 -11.71; Ni -2.02 3.67 11.72; Ni 2.02 3.67 11.72; Al 0.00 -0.42 -12.97; Ni 0.00 2.07 -12.97; Al 6.07 1.23 -11.67; Al -6.08 1.23 -11.67; Al 6.07 1.23 11.67; Al -6.08 1.23 11.67; Ni 0.00 -2.89 -12.97; Al 4.05 -0.42 -12.97; Al -4.05 -0.42 -12.97; Al 0.00 4.54 -12.97; Ni 4.05 2.07 -12.97; Ni -4.05 2.07 -12.97"}, "run_times": ["relaxations with the learned potential PET-MAD, which propose the guest's sites, 3 runs (128 to 176 atoms): 155 to 308 s each on 16 vCPUs (AMD EPYC, Intel Xeon).", "r²SCAN relaxation, 15 runs (128 to 177 atoms): 86 to 403 s each on 8 vCPUs (AMD EPYC).", "r²SCAN single point, with a search for lower electronic states, in the DFT code, 8 runs (128 to 177 atoms): 30 to 74 s each on one H200.", "r²SCAN single point, with a search for lower electronic states, in the DFT code, 5 runs (129 to 177 atoms): 35 to 77 s each on one H100.", "PBEsol stresses of the perfect crystal, for its lattice, in the DFT code (2 atoms): 5 s on 16 vCPUs (AMD EPYC).", "PBEsol single point, with a search for lower electronic states, in the DFT code, 3 runs (128 to 177 atoms): 18 to 25 s each on one H200.", "RPBE stresses of the perfect crystal, for its lattice, in the DFT code (2 atoms): 7 s on 16 vCPUs (AMD EPYC).", "RPBE single point, with a search for lower electronic states, in the DFT code, 2 runs (129 to 177 atoms): 31 to 34 s each on one H100.", "RPBE single point, with a search for lower electronic states, in the DFT code, 4 runs (128 to 177 atoms): 18 to 25 s each on one H200.", "PBEsol single point, with a search for lower electronic states, in the DFT code, 3 runs (176 to 177 atoms): 25 to 35 s each on one H100.", "r²SCAN relaxation, 2 runs (177 atoms): 16 to 18 s each on one H100.", "r²SCAN relaxation, 3 runs (176 to 177 atoms): 12 to 19 s each on one H200."]}